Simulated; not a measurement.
{"material": "amorphous Ge₂₈Se₃₇S₃₅", "family": "infrared chalcogenide glasses", "design": {"base": "Se", "second": "Ge", "second_percent": 28, "third": "S", "third_percent": 35, "fourth": null, "fourth_percent": 0}, "nominal_atomic_percent": {"Ge": 28.0, "S": 35.0, "Se": 37.0}, "method": "One cell of this glass, which learned potentials quenched from the melt and DFT then relaxed. One cell's values scatter about the glass's. The melts were cooled under a load, which was chosen to bring six trial glasses near their measured densities. So fast a quench leaves more disorder than a real glass has, and the composition may really crystallise or unmix. VASP then calculated the cells in r²SCAN+rVV10 at one k-point, without spin. A cell counts as relaxed if no force is over 0.15 eV/Å. A learned potential proposes how the ions follow a strain or a field, and directions in which it slides are pinned. That can leave one cell's modulus a fifth too high. The moduli are Voigt's averages, an upper bound. Neighbours are counted within 0.4 Å of the sum of their covalent radii but not across four-membered rings, and their means are over the atoms. The mean bond length averages each kind of bond's median. The formation energy is from the elements' crystals and molecules, whose runs had their own cutoff and k-meshes, with no correction. The electrons' responses are plain r²SCAN's. The spectrum is of independent electrons on a finer mesh, with the empty bands raised by HSE06's shift. Tauc's line is fitted where α is 100,000 to 400,000 per cm. The index is at 1550 nm, from that spectrum alone. The index leaves out the defects' absorption, below the Tauc gap or under 0.25 eV in r²SCAN. A nearly gapless cell's index can be a fifth from the others'.", "check_against_measurements": {"summary": "Against measurements on chalcogenide films and glasses, this method's mean error, and its root-mean-square error in a change, were: density 3% low and 4% (32 cases, and 1 with no value); Young's modulus 14% low and 20% (32 cases); index 7% high and 11% (18 cases); dielectric constant κ 4% high and 24% (8 cases, and 2 with no value); Tauc gap 22% low and 29% (27 cases). Over amorphous materials of all sorts, they were 1% high and 2% for 50 bond lengths, and 1% high and 13% for 53 coordination numbers. Between like materials the Tauc gap did no better than predicting no change. There were too few cases to judge dielectric constant κ. No formation energy or thermal conductivity was compared.", "properties": {"density": {"bar": "met", "least_change_taken_as_resolved": "10%"}, "Young's modulus": {"bar": "missed, with an error in a change of 20%, against a bar of 13% and 44% for predicting no change", "least_change_taken_as_resolved": "22%"}, "refractive index": {"bar": "missed, with an error in a change of 11%, against a bar of 3.5% and 22% for predicting no change", "least_change_taken_as_resolved": "13%"}, "mean bond length": {"bar": "missed, with an error in a change of 2.7% among films, against a bar of 2% and 22% for predicting no change", "least_change_taken_as_resolved": "4%"}, "mean coordination number": {"bar": "missed, with an error in a change of 13% (15% among films), against a bar of 10% and 69% for predicting no change", "least_change_taken_as_resolved": "17%"}}, "failed": {"Tauc gap, between like materials": "an error in a change of 29%, against a bar of 9% and 24% for predicting no change"}}, "atoms_in_the_cell": {"Ge": 28, "S": 35, "Se": 37}, "density_g_per_cm3": 3.443, "youngs_modulus_gpa": 15.628, "mean_coordination": 2.56, "mean_bond_length_angstrom": 2.298, "formation_energy_ev_per_atom": -0.215, "static_dielectric_constant": 6.365, "refractive_index": 2.218, "tauc_gap_ev": 1.967, "bulk_modulus_gpa": 11.405, "shear_modulus_gpa": 6.145, "electronic_dielectric_constant": 4.908, "hse06_gap_between_levels_at_gamma_ev": 2.249, "failures": [], "structure_from_the_learned_potential": {"cubic_cell_side_angstrom": 14.218, "positions_angstrom": {"Ge": [[11.457, 4.147, 1.159], [4.885, 13.588, 4.545], [1.063, 2.469, 2.897], [4.877, 5.826, 13.364], [3.955, 0.259, 11.519], [7.092, 4.481, 10.863], [4.091, 0.981, 8.109], [1.527, 2.524, 9.631], [9.22, 9.84, 7.374], [9.596, 2.538, 9.657], [3.346, 11.942, 7.224], [12.864, 3.14, 10.121], [2.907, 4.717, 3.095], [9.258, 1.642, 2.662], [7.271, 12.761, 2.098], [2.39, 11.475, 13.043], [5.762, 9.374, 7.189], [5.64, 6.839, 2.538], [8.9, 11.274, 10.595], [13.484, 7.323, 6.162], [2.172, 8.933, 6.194], [10.294, 7.293, 0.746], [7.602, 8.09, 9.915], [10.382, 4.112, 4.56], [3.068, 8.181, 12.924], [8.322, 9.291, 1.762], [11.507, 0.288, 11.279], [4.171, 13.743, 0.68]], "S": [[5.254, 7.875, 12.601], [7.176, 9.958, 11.048], [7.598, 9.426, 5.916], [2.415, 13.744, 8.134], [4.319, 8.725, 5.626], [9.505, 8.127, 8.758], [3.263, 12.127, 4.992], [11.044, 4.241, 9.521], [6.848, 12.574, 4.272], [14.085, 1.317, 1.392], [13.178, 13.042, 10.999], [5.071, 4.253, 11.793], [2.039, 13.148, 0.245], [0.856, 4.447, 3.929], [8.921, 11.79, 8.412], [5.42, 0.764, 9.906], [1.344, 7.02, 6.968], [12.5, 5.387, 6.716], [1.844, 10.434, 7.804], [11.816, 5.095, 3.14], [10.863, 2.013, 1.132], [9.864, 5.233, 0.053], [4.878, 1.037, 13.409], [12.195, 11.591, 9.952], [2.823, 9.774, 0.226], [1.962, 1.277, 11.458], [8.86, 8.632, 13.914], [12.466, 2.102, 12.079], [5.755, 7.697, 8.701], [6.124, 5.311, 0.947], [4.476, 3.629, 4.275], [13.06, 14.198, 2.57], [3.173, 3.011, 8.224], [10.548, 0.575, 9.289], [10.065, 13.743, 12.822]], "Se": [[5.026, 5.172, 5.706], [0.95, 9.643, 4.248], [11.497, 2.072, 5.236], [2.708, 3.193, 1.298], [8.193, 6.462, 11.531], [10.975, 10.4, 11.368], [8.233, 13.276, 11.719], [5.501, 11.561, 8.076], [10.344, 5.727, 6.306], [0.594, 10.524, 11.788], [3.296, 7.008, 2.887], [9.66, 7.779, 2.987], [12.723, 9.23, 7.371], [8.062, 2.571, 7.868], [6.769, 6.272, 4.579], [13.822, 1.669, 8.531], [9.921, 0.447, 4.615], [2.035, 8.9, 10.914], [8.326, 3.632, 3.521], [4.191, 0.732, 2.739], [9.232, 11.479, 1.945], [0.534, 4.532, 10.452], [8.373, 2.676, 11.678], [13.587, 4.438, 0.114], [5.596, 0.854, 6.293], [5.626, 11.882, 0.653], [13.784, 7.789, 3.848], [12.559, 7.972, 0.349], [2.521, 5.99, 13.608], [1.109, 1.093, 4.837], [13.088, 6.323, 13.023], [11.08, 10.029, 5.911], [7.67, 0.685, 1.225], [5.991, 9.149, 2.145], [4.032, 12.093, 11.437], [0.506, 13.329, 3.734], [6.976, 4.562, 8.475]]}}, "structure_relaxed_by_dft": {"cubic_cell_side_angstrom": 14.311, "positions_angstrom": {"Ge": [[11.553, 4.158, 1.143], [4.885, 13.664, 4.57], [1.078, 2.518, 2.958], [4.896, 5.882, 13.453], [3.987, 0.276, 11.605], [7.127, 4.491, 10.94], [4.128, 0.952, 8.167], [1.536, 2.501, 9.676], [9.26, 9.86, 7.455], [9.664, 2.574, 9.697], [3.359, 11.999, 7.272], [12.946, 3.121, 10.17], [2.98, 4.737, 3.168], [9.323, 1.665, 2.644], [7.288, 12.867, 2.109], [2.45, 11.585, 13.124], [5.779, 9.43, 7.262], [5.684, 6.909, 2.531], [8.952, 11.305, 10.681], [13.557, 7.361, 6.207], [2.182, 8.964, 6.258], [10.373, 7.33, 0.763], [7.624, 8.123, 9.987], [10.473, 4.148, 4.525], [3.112, 8.278, 13.026], [8.358, 9.352, 1.758], [11.538, 0.291, 11.33], [4.203, 13.866, 0.677]], "S": [[5.302, 7.931, 12.697], [7.217, 9.994, 11.132], [7.625, 9.482, 5.994], [2.445, 13.808, 8.199], [4.346, 8.746, 5.698], [9.538, 8.137, 8.835], [3.265, 12.194, 5.04], [11.152, 4.243, 9.5], [6.865, 12.669, 4.288], [14.182, 1.41, 1.42], [13.212, 13.118, 11.085], [5.117, 4.263, 11.919], [2.068, 13.283, 0.211], [0.941, 4.482, 4.054], [8.971, 11.818, 8.497], [5.454, 0.784, 9.984], [1.327, 7.067, 7.045], [12.589, 5.397, 6.71], [1.836, 10.499, 7.842], [11.946, 5.108, 3.122], [10.923, 2.016, 1.107], [9.952, 5.264, 0.057], [4.905, 1.082, 13.497], [12.261, 11.652, 10.034], [2.885, 9.889, 0.234], [1.971, 1.256, 11.511], [8.945, 8.683, 14.01], [12.465, 2.135, 12.144], [5.775, 7.743, 8.769], [6.147, 5.36, 0.952], [4.56, 3.679, 4.373], [13.162, 0.039, 2.553], [3.171, 2.976, 8.242], [10.592, 0.579, 9.335], [10.084, 13.828, 12.868]], "Se": [[5.099, 5.307, 5.718], [0.959, 9.71, 4.336], [11.609, 2.109, 5.13], [2.726, 3.235, 1.344], [8.192, 6.491, 11.614], [11.042, 10.458, 11.447], [8.271, 13.327, 11.761], [5.502, 11.61, 8.158], [10.435, 5.748, 6.302], [0.669, 10.64, 11.847], [3.343, 7.045, 2.927], [9.695, 7.83, 2.997], [12.753, 9.214, 7.467], [8.087, 2.587, 7.937], [6.863, 6.333, 4.541], [13.908, 1.629, 8.601], [9.989, 0.49, 4.608], [2.196, 9.082, 10.987], [8.412, 3.684, 3.487], [4.145, 0.717, 2.765], [9.239, 11.554, 1.97], [0.531, 4.512, 10.496], [8.472, 2.723, 11.741], [13.7, 4.48, 0.127], [5.65, 0.776, 6.355], [5.646, 11.997, 0.65], [13.866, 7.872, 3.904], [12.645, 7.986, 0.406], [2.537, 6.074, 13.698], [1.112, 1.102, 4.865], [13.174, 6.358, 13.135], [11.131, 10.05, 6.001], [7.699, 0.699, 1.232], [6.03, 9.219, 2.11], [4.096, 12.204, 11.524], [0.487, 13.452, 3.725], [7.007, 4.577, 8.551]]}}, "run_times": ["melt and quench on a learned NEP in LAMMPS, and an anneal on PET-MAD-S 1.6, 6 runs (100 atoms): 1,308 to 1,628 s each on 4 vCPUs (AMD EPYC).", "r²SCAN+rVV10 relaxation in VASP, 6 runs (100 atoms): 267 to 1,390 s each on 16 vCPUs (AMD EPYC).", "r²SCAN response to a field in VASP, 4 runs (100 atoms): 1,048 to 2,773 s each on 16 vCPUs (AMD EPYC, Intel Xeon).", "r²SCAN+rVV10 force constants in VASP, 4 runs (100 atoms): 633 to 1,291 s each on 16 vCPUs (AMD EPYC).", "r²SCAN+rVV10 elastic constants in VASP, 6 runs (100 atoms): 1,061 to 2,348 s each on 16 vCPUs (AMD EPYC, Intel Xeon).", "HSE06 levels in VASP, 4 runs (100 atoms): 160 to 368 s each on 16 vCPUs (AMD EPYC, Intel Xeon).", "r²SCAN optical spectrum in VASP, 4 runs (100 atoms): 595 to 982 s each on 16 vCPUs (AMD EPYC, Intel Xeon)."]}